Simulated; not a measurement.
{"formula": "CaOsSi", "space_group": "P4/nmm", "property": "electric field gradients and quadrupole couplings", "method": {"name": "r²SCAN", "program": "dft", "known_error": "These runs use's own PAW data, which differ from the ground state's."}, "notes": ["The gradients are for atoms at rest. Vzz is the tensor's principal value of largest size. A coupling is the size of eQVzz/h, for the isotope's tabulated quadrupole moment Q (Stone, IAEA, INDC(NDS)-0833, 2021).", "Spin–orbit coupling is left out, which can move the gradients at and beside Os. In our tests it moved some heavy elements' by next to nothing, and Bi's in Bi₂Se₃ by over half.", "We haven't compared a gradient at Os with measurement, so the known error doesn't cover it."], "caution": "Some of these results are doubtful; see the notes after them.", "structure": {"origin_choice": 2, "cell": {"a": 4.243, "c": 6.746}, "sites": [["Ca", "2c", 0.25, 0.25, 0.3207], ["Os", "2a", 0.75, 0.25, 0], ["Si", "2c", 0.25, 0.25, 0.8306]], "relaxed_in": "r²SCAN", "starting_structure": "a calculated one from the Open Quantum Materials Database"}, "values": {"sites": {"Ca": {"Vzz_1e21_V_per_m2": -1.88, "asymmetry": 0.0, "isotope": "43Ca", "quadrupole_coupling_size_MHz": 1.85, "highest_NQR_line_MHz": 0.397}, "Os": {"Vzz_1e21_V_per_m2": 32.7, "asymmetry": 0.0, "Vzz_axis": "along c", "isotope": "189Os", "quadrupole_coupling_size_MHz": 680, "highest_NQR_line_MHz": 340}, "Si": {"Vzz_1e21_V_per_m2": 1.21, "asymmetry": 0.0}}}, "ground_state": {"method": "r²SCAN", "program": "dft", "energy_above_hull_meV_per_atom": 0, "magnetic_order": "none"}, "notes_on_the_results": {"notes": ["By Löwdin's projections in the DFT code, Os's d orbitals hold 7.34 electrons, and dxy + dx²−y² − (dxz + dyz)/2 − dz² is −0.27, with z along the axis of Vzz. These counts move charge from anions to cations, so they compare only between sites with like neighbours, and to about 0.03 electron. A positive imbalance makes Vzz more positive, but uneven p orbitals, which aren't counted, often outweigh it.", "At Ca and Si, a coarser mesh of k-points may change the gradient by up to a quarter, or by 0.04 × 10²¹ V/m² where it is small."]}, "run_times": {"this_property": ["r²SCAN single point with electric field gradients (6 atoms, 3,136 k-points): 20 s on 4 vCPUs (Intel Xeon).", "r²SCAN single point with electric field gradients on a coarser k-mesh as a check (6 atoms, 1,536 k-points): 36 s on 4 vCPUs (Intel Xeon).", "r²SCAN single point (6 atoms, 720 k-points): 22 s on 4 vCPUs (Intel Xeon).", "Together these used 5.2 vCPU-minutes."]}}